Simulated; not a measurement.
{"fragment": "CH3", "formula": "CH3", "covered_by": "(EtCp)*, 3 in the cell, or 1.9 a nm²", "abbreviations": {"EtCp": "ethylcyclopentadienyl, C7H9"}, "face": "Ru(0001)", "about": "Part of a network of reactions for the thermal atomic layer deposition of Ru on itself. The slab was cut from the crystal at rev-vdW-DF2's lattice (a = 2.711, c = 4.276 Å), and is 6.4 Å thick, with its lowest 50% of atoms held. In rev-vdW-DF2's tests of this slab with Cl, CO and an adatom, a finer k-mesh than the energies' moved an energy of adsorption by up to 0.01 eV (0.5%), a wider cell (where the site was the same) by 0.01 eV (0.6%), and more held layers by 0.07 eV (3.3%), where the percentages are of those energies' mean size.", "method": "Plane-wave PAW DFT in our DFT code. rev-vdW-DF2 made the structures and vibrations, from starts that learned potentials proposed, and r²SCAN+rVV10, optB88-vdW and RPBE are single points on those structures. optB88-vdW is close kin to rev-vdW-DF2, so their agreement shows little. RPBE has no dispersion, so it binds large fragments too weakly, to the slab and to each other. A star marks what is adsorbed. Energies are electronic, with no zero-point energy unless they say so. PET-MAD ran with D3 dispersion. The slab is Ru100, with its lowest 50 atoms held, in a cell of 1.59 nm² by 25 Å, with a dipole correction. Its k-mesh is 2×2 shifted for structures and 3×3 shifted for energies, which are extrapolated from a Gaussian smearing of 0.2 eV. Each energy had a search for lower electronic states. rev-vdW-DF2's also tested for a magnet, and the other methods have spin only where it found one. In a bond or a structure the slab's atoms are marked (s) and the layer's (l), and z is from the slab's highest atom under the layer alone. Atoms count as bonded within 1.22 times the sum of their covalent radii plus 0.1 Å, and hollows of different stacking aren't told apart. Wavenumbers are with the slab held still, so by the reduced mass the stretch of a bond to one of its atoms is too low, by up to about half where that atom is much the lighter. The layer is held still too, so the stretch of a heavy atom's bond to one of its light atoms can be several times too low. The layer's copies are spectators, and whatever the equation names is added to them. Every structure has that same count, which stay whole on the slab but are arranged anew, and its energy is taken against the layer alone, as its own search arranged it, which needn't be the lowest way. What is added can squeeze the spectators into the rest of a small cell, which can cost more than on a wide face at this coverage. Only a metal atom that is added, bare or in a complex, may bond to spectators, and not if one of its ligands is their like. Any other bond to one counts as another species, and so as another step. Whether such a layer would form, or last at a process's temperature, isn't tested here.", "the_layer_alone_in_rev-vdW-DF2": {"copies_by_their_bonds": {"C to 1 Ru (×4); C to 2 Ru": 2, "C to 1 Ru (×5)": 1}}, "known_errors": ["Against 9 binding energies of H, O and small molecules on Ru, Rh and Ir, derived from measurements, the mean absolute error was 0.33 eV (29% of the mean size) in rev-vdW-DF2, 0.49 (43%) in r²SCAN+rVV10, 0.33 (29%) in optB88-vdW and 0.29 (25%) in RPBE. In rev-vdW-DF2, all of them were too strong. RPBE's error is mostly that of NH₃ and two alkanes, which it binds too weakly or not at all. In rev-vdW-DF2, 7 differences between them of over 0.2 eV (0.61 on average) were 25% off, and 100% had the right sign. So rev-vdW-DF2 missed our pass mark (0.2 eV and 25%, with differences under 50% off and 85% right in sign). Trends between faces are barely tested. No measured case had a halogen, a precursor or a large ligand, or was on Mo or a compound.", "That check is of clean faces. Among spectators only two values were checked, water's binding among O on Ru and CO's barrier to burning among O on Rh (with 0.44 of a layer, against the measured 0.5), and the mean absolute error was 0.18 eV (20% of the mean size) in rev-vdW-DF2, 0.33 (37%) in r²SCAN+rVV10, 0.18 (21%) in optB88-vdW and 0.27 (30%) in RPBE. These are too few for a pass.", "A lower arrangement may exist. A fragment that is no step's reactant has seldom had such a start.", "Of 161 random states and tops on covered faces, a search twice as long from another seed found one lower by over 0.1 eV for 29 (18%), by 1.12 eV at most, and only a higher one for 25. It found one for 1 of the 2 that had none.", "In 14 random cases with no spin in the narrower cells, VASP's r²SCAN+rVV10 gave the saddles' heights over their two ends within 0.008 eV of this program's on average (1.0% of their mean size), and 0.04 eV at worst."], "search": "The learned potential PET-MAD relaxed 73 starts, and then 48 changes to the lowest. Some were set aside, as a spectator broke up (16 starts); it bonded to a spectator (3 starts). Another learned potential relaxed the lowest again. DFT relaxed 4 of the proposed structures.", "reaction": "CH3(g) → CH3*", "its_energy_eV": {"covered": {"rev-vdW-DF2": -2.24, "r²SCAN+rVV10": -2.22, "optB88-vdW": -2.13, "RPBE": -1.28, "range": "0.96 eV, 49% of their mean size (0.11 eV without RPBE)", "signs": "agree"}, "clean": {"rev-vdW-DF2": -2.48, "r²SCAN+rVV10": -2.46, "optB88-vdW": -2.33, "RPBE": -1.78}}, "rise_from_the_clean_face_eV": {"rev-vdW-DF2": 0.25, "r²SCAN+rVV10": 0.24, "optB88-vdW": 0.2, "RPBE": 0.51, "range": "0.31 eV, 103% of their mean size (0.05 eV without RPBE)", "signs": "agree"}, "in_rev-vdW-DF2": {"bonded": "C to 3 Ru", "bonded_on_the_clean_face": "C to 3 Ru", "bonds_to_the_slab_Å": {"C1–Ru(s)": [2.29, 2.3, 2.31]}, "own_bonds_Å": {"C1–H2": 1.12, "C1–H3": 1.12, "C1–H4": 1.12}, "bader_charge_e": -0.34, "bader_charges_e": {"C1": -0.39, "H2": 0.01, "H3": 0.03, "H4": 0.02}, "work_function_eV": {"the_layer_alone": 3.76, "with_it": 3.6}, "wavenumbers_cm-1": "209 230 336 389 430 476 1124 1284 1290 2690 2743 2783", "to_the_nearest_spectators_Å": ["H2–H(l) 2.16", "H4–H(l) 2.43", "H2–H(l) 2.59"], "structure_Å": "C1 0.00 0.00 1.60; H2 0.90 -0.55 1.99; H3 0.03 1.03 2.04; H4 -0.89 -0.50 2.06; Ru(s) -1.33 -0.77 -0.10; Ru(s) 1.34 -0.77 -0.12; Ru(s) -0.02 1.54 -0.10; H(l) 2.60 0.68 2.53; H(l) -2.84 -1.89 2.52; H(l) 1.28 -3.06 2.48"}, "notes": ["Some of the clean face's values are from a cell of another width."], "run_times": ["a search for a fragment's layers with the learned potential PET-MAD (244 atoms): 4,527 s on 16 vCPUs (AMD EPYC).", "anneals by molecular dynamics, and relaxations with a learned potential, and not DFT (148 atoms): 138 s on one shared H100.", "relaxations with a learned potential, and not DFT, 2 runs (148 to 152 atoms): 2 s each on one shared H100.", "rev-vdW-DF2 relaxation of a slab in our DFT code, 8 runs (148 to 152 atoms): 473 to 1,373 s each on 16 vCPUs (AMD EPYC, Intel Xeon).", "rev-vdW-DF2 single point on a slab in our DFT code, with a search for lower electronic states, 4 runs (148 to 152 atoms): 71 to 1,625 s each on 16 vCPUs (AMD EPYC).", "a search for a fragment's poses with the learned potential PET-MAD (104 atoms): 128 s on 16 vCPUs (AMD EPYC).", "a search for a fragment's poses among spectators with the learned potential PET-MAD (152 atoms): 890 s on 16 vCPUs (Intel Xeon).", "r²SCAN+rVV10 single point on a slab in our DFT code, with a search for lower electronic states, 2 runs (148 to 152 atoms): 371 to 610 s each on 16 vCPUs (AMD EPYC).", "optB88-vdW single point on a slab in our DFT code, with a search for lower electronic states, 2 runs (148 to 152 atoms): 115 to 160 s each on 16 vCPUs (AMD EPYC).", "RPBE single point on a slab in our DFT code, with a search for lower electronic states, 2 runs (148 to 152 atoms): 97 to 340 s each on 16 vCPUs (AMD EPYC, Intel Xeon).", "rev-vdW-DF2 force constants of an adsorbate by finite differences in our DFT code (152 atoms): 1,018 s on 16 vCPUs (AMD EPYC)."]}